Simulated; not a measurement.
{"material": "amorphous Al₅₀Nb₅₀ oxide", "nominal_atomic_percent": {"Al": 16.67, "Nb": 16.67, "O": 66.67}, "how_its_cells_were_made": "The learned potential PET-MAD-S 1.6 cooled 6 melts of about 102 atoms (starting temperature 3200 to 3800 K) at 71 to 83 K/ps, with its pressure corrected to DFT's, to 45% of their starting temperature, and then to 300 K in a few ps. VASP, in r²SCAN+rVV10 without spin, then relaxed each glass's atoms and volume at 0 K. Springs kept the hot anions from pairing. So fast a quench leaves more disorder than a real glass has, and the composition may really crystallise or unmix.", "cell": "Number 3 of 6. One cell's values scatter about the glass's.", "atoms_in_the_cell": {"Al": 17, "Nb": 17, "O": 68}, "structure": {"method": "A learned potential's quench, last relaxed in r²SCAN+rVV10 by our DFT code.", "cubic_cell_side_angstrom": 10.782, "positions_angstrom": {"Al": [[7.32, 3.35, 8.54], [0.94, 6.36, 2.38], [0.99, 0.38, 0.69], [8.78, 9.84, 0.81], [9.44, 9.57, 6.23], [9.83, 1.86, 7.46], [3.14, 4.55, 10.36], [6.68, 4.17, 0.94], [2.63, 1.68, 9.2], [1.07, 8.42, 0.5], [10.3, 4.5, 7.52], [5.05, 5.54, 7.94], [3.26, 9.63, 9.79], [6.89, 0.55, 7.54], [5.33, 9.92, 2.23], [5.36, 3.01, 6.25], [5.05, 3.28, 3.21]], "Nb": [[1.55, 10.54, 6.78], [1.68, 3.45, 2.77], [5.27, 1.75, 10.56], [8.25, 6.43, 7.35], [8.89, 6.43, 0.42], [5.42, 6.0, 4.81], [2.36, 0.14, 3.7], [1.84, 3.11, 6.17], [0.22, 3.42, 10.54], [2.01, 7.92, 5.01], [8.11, 7.9, 3.49], [7.02, 0.54, 4.56], [9.97, 4.58, 4.39], [3.9, 6.69, 2.03], [9.03, 2.12, 2.57], [1.65, 6.38, 8.46], [6.46, 8.53, 9.28]], "O": [[10.73, 2.69, 3.48], [1.5, 9.35, 3.49], [3.62, 7.17, 4.19], [2.33, 9.86, 8.28], [7.23, 5.83, 1.03], [4.15, 5.64, 0.53], [8.51, 3.63, 4.19], [1.35, 4.21, 4.72], [10.33, 0.21, 7.15], [6.36, 6.69, 8.39], [8.41, 8.26, 1.62], [10.67, 7.1, 1.05], [7.1, 6.05, 5.98], [8.78, 8.18, 7.15], [9.09, 8.99, 4.54], [4.91, 8.25, 1.81], [7.57, 9.62, 10.32], [3.74, 2.97, 9.76], [9.71, 5.56, 6.09], [5.96, 1.36, 6.22], [0.78, 6.93, 4.08], [5.66, 3.99, 4.83], [5.27, 3.16, 1.41], [8.55, 0.53, 1.69], [0.46, 9.09, 6.05], [1.2, 1.52, 10.16], [1.64, 1.2, 5.22], [7.93, 3.32, 1.79], [6.26, 9.66, 7.91], [8.13, 1.92, 7.82], [1.98, 3.45, 0.89], [6.1, 1.82, 3.61], [4.48, 6.0, 6.36], [10.59, 6.16, 8.33], [2.39, 5.27, 2.59], [1.7, 7.76, 9.7], [7.87, 10.54, 6.24], [5.88, 3.94, 7.66], [3.54, 5.55, 8.83], [1.57, 1.06, 2.23], [10.4, 3.02, 8.78], [4.1, 10.63, 3.25], [8.91, 6.27, 3.62], [10.76, 4.86, 2.55], [6.16, 1.26, 9.04], [10.55, 9.82, 0.54], [2.85, 9.76, 5.58], [3.64, 3.09, 6.32], [10.3, 2.24, 1.01], [6.35, 7.47, 4.07], [5.56, 0.37, 0.96], [2.09, 7.13, 6.74], [4.7, 8.61, 9.87], [8.5, 4.61, 8.14], [6.67, 3.41, 10.16], [2.18, 7.51, 1.66], [10.37, 3.07, 6.29], [3.32, 2.79, 3.44], [2.2, 9.84, 0.4], [8.72, 1.07, 4.23], [6.73, 9.87, 3.34], [3.82, 0.54, 9.78], [8.41, 7.2, 9.64], [1.43, 4.93, 9.96], [9.6, 4.74, 10.75], [5.0, 5.27, 2.99], [1.86, 1.62, 7.63], [1.41, 4.46, 7.4]]}}, "density": {"method": "The volume that VASP's r²SCAN+rVV10 gave after the learned potential's quench.", "known_error": "It was 4% from the measured density (root mean square) in 45 oxide glasses and dense films.", "g_per_cm3": 4.14}, "thermal_conductivity": {"method": "Calculated by the harmonic theory of Allen and Feldman, in r²SCAN+rVV10 without spin, by our plane-wave PAW DFT code. That relaxed the cell's atoms again at its volume, to 0.003 eV/Å, and found its force constants by perturbation theory, at 500 eV and Γ. They were interpolated to 4×4×4 wavevectors, with the long-ranged forces of the Born charges. A mode's diffusivity sums its couplings to the others by the heat flux, and we gave that sum's delta function a Gaussian's standard deviation of 1.3 meV, which is four spacings of the lower half of the modes. The modes have Bose–Einstein statistics, and the structure is frozen at every temperature. Anharmonicity, the long free paths of sound waves, any electrons' heat and a film's interfaces are left out.", "known_error": "It usually reads low, and it failed its check on films. For about 55 bulk oxide glasses at room temperature, it gave a median 0.8 of the measured value, and 0.65 to 1.1 for eight in ten. About a quarter of those were measured as diffusivities, which we multiplied by our own heat capacities. For 19 oxide and nitride films the median was 0.8 too, but that range was 0.5 to 1.6, and it predicted the changes between one laboratory's films no better than assuming none. In–Zn and In–Ga–Zn oxides read 0.45 to 0.75, and no oxide of Hf or Zr could be checked. Other temperatures are nearly unchecked, and the cold values can be much lower still, as Si₃N₄'s was at 100 K.", "cautions": ["Some of these results are doubtful; see the notes after them."], "at_300_k_w_per_m_k": 1.02, "along_x_y_and_z_at_300_k_w_per_m_k": [0.94, 1.07, 1.04], "by_temperature_w_per_m_k": {"100 K": 0.47, "150 K": 0.677, "200 K": 0.827, "250 K": 0.937, "300 K": 1.02, "400 K": 1.12, "500 K": 1.18, "600 K": 1.22}, "notes_on_the_results": {"cautions": ["In this cell, some interpolated modes away from Γ are imaginary, and are left out."]}}, "dielectric_response": {"method": "Perturbation theory in r²SCAN+rVV10 by our DFT code, on a shifted 2×2×2 mesh, with the ions' part from the harmonic modes at Γ. One soft mode can dominate that part in a cell.", "known_error": "These weren't themselves checked against measurements. In 356 oxide cells both constants were a median 2% above those of a method in VASP, whose static constant erred by about 25% against measured oxides. That one was 1.6 to 1.8 times too high for five of nine films with much La or Zr, and only 0.4 to 0.6 of the four highest measured constants, those of Nb₂O₅, SrTa₂O₆, LaLuO₃ and a bismuth borate.", "electronic_dielectric_constant": 3.91, "static_dielectric_constant": 17.7, "mean_born_charges_e": {"Al": 3.22, "Nb": 5.5, "O": -2.18}}, "run_times": ["r²SCAN+rVV10 relaxation, perturbation theory with a field and Allen–Feldman sums in our DFT code (102 atoms): 320 s on 16 vCPUs (AMD EPYC)."]}